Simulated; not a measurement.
{"formula": "C2H6O6S2Zn", "space_group": "Cc", "property": "orbital make-up of the electronic states", "method": {"name": "r²SCAN+rVV10, with Löwdin's projections of the states", "program": "our DFT code", "known_error": "In our tests on 61 crystals, our DFT code and VASP agreed within 0.05 eV on a centre and 1 point on a share nine times in ten, but another choice of orbitals often changes a share by 10 to 60% of itself, and typically moves a centre by 0.1 eV, or by 0.3 for an early metal's d and 0.7 for a metal's p."}, "notes": ["Our DFT code projects the states on free atoms' orbitals, made orthogonal by Löwdin's method, and our own script averages over energy, so counts and shares are approximate.", "A shell's centre is the mean energy of the middle 80% of its filled states, over all its element's atoms, and its marks are the means around their 10% and 90% points. Its count includes its share of the bonds, so a formally empty shell has one too.", "What a shell has below the lowest energy that is counted, as in the 2s bands of N, O and F, is left out, so its count can be short.", "In our tests against measurement (in arXiv:1505.05245 and arXiv:2007.11150), r²SCAN put the d states of Zn and Cd 1.6 to 3.2 eV too high.", "Energies are from the valence-band top, and states are counted down to −12 eV, or −17 for Zn 3d. A shell may have gaps between its marks, so its centre is a mean and needn't be a level. Weight in a distant band can pull a mark far out, and the centre too.", "The shares of the highest filled and the lowest empty state are means over any states that are degenerate with them. Those within 0.3 eV can differ, since a flatter band nearby can outweigh that state.", "The rest of the states lies in shells that aren't named, such as most elements' outer s, or in no orbital, as between the atoms. Most metals' empty p shells aren't projected on, so their neighbours' counts and shares take in part of that weight.", "The remaining notes are on the crystal's structure and ground state.", "The gap in r²SCAN+rVV10 is typically 20 to 30% too narrow, by our tests."], "structure": {"cell": {"a": 8.193, "b": 10.622, "c": 8.871, "beta": 117.08}, "sites": [["Zn", "4a", -0.0057, 0.1436, -0.003], ["H", "4a", 0.0808, 0.1627, 0.5879], ["H", "4a", 0.0684, 0.4407, 0.846], ["H", "4a", 0.0736, 0.4454, 0.6467], ["H", "4a", 0.2385, 0.2371, 0.7817], ["H", "4a", 0.3801, 0.4506, 0.7863], ["H", "4a", 0.3568, 0.3073, 0.1706], ["C", "4a", 0.1228, 0.1726, 0.7228], ["C", "4a", 0.1345, 0.4825, 0.7755], ["O", "4a", 0.0342, 0.0631, 0.2198], ["O", "4a", 0.1202, 0.3088, 0.1116], ["O", "4a", 0.2062, 0.0441, 0.994], ["O", "4a", 0.2355, 0.3017, 0.4255], ["O", "4a", 0.3242, 0.4644, 0.8637], ["O", "4a", 0.4813, 0.2877, 0.2593], ["S", "4a", 0.0795, 0.3477, 0.2595], ["S", "4a", 0.2058, 0.0179, 0.8247]], "relaxed_in": "r²SCAN+rVV10", "starting_structure": "a measured one from the Crystallography Open Database"}, "values": {"filled_shells": {"Zn 3d": {"electrons_per_atom": 10.0, "centre_eV": -4.64, "lower_mark_eV": -6.0, "upper_mark_eV": -2.7}, "H 1s": {"electrons_per_atom": 0.5, "centre_eV": -6.08, "lower_mark_eV": -9.6, "upper_mark_eV": -2.5}, "C 2p": {"electrons_per_atom": 2.8, "centre_eV": -5.98, "lower_mark_eV": -8.6, "upper_mark_eV": -1.8}, "O 2p": {"electrons_per_atom": 4.8, "centre_eV": -4.07, "lower_mark_eV": -8.2, "upper_mark_eV": -1.3}, "S 3p": {"electrons_per_atom": 2.4, "centre_eV": -4.92, "lower_mark_eV": -7.5, "upper_mark_eV": -0.4}}, "shares_within_0.3_eV_of_the_valence_band_top_percent": {"O 2p": 53, "S 3p": 21, "C 2p": 11, "H 1s": 2, "Zn 3d": 2, "the rest": 10}, "shares_within_0.3_eV_of_the_conduction_band_bottom_percent": {"S 3p": 28, "O 2p": 14, "C 2p": 10, "H 1s": 9, "the rest": 39}, "shares_of_the_highest_filled_state_percent": {"O 2p": 54, "S 3p": 21, "C 2p": 12, "H 1s": 2, "Zn 3d": 2, "the rest": 9}, "shares_of_the_lowest_empty_state_percent": {"S 3p": 25, "O 2p": 13, "C 2p": 12, "H 1s": 11, "the rest": 39}}, "ground_state": {"method": "r²SCAN+rVV10", "program": "our DFT code", "energy_above_hull_meV_per_atom": 247, "magnetic_order": "none"}, "run_times": {"this_property": ["Our DFT code, r²SCAN+rVV10 single point with density of states (34 atoms, 4×4×4 k-mesh, 567-point k-mesh for the density of states): 88 s on 16 vCPUs (AMD EPYC)."]}}